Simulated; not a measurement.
{"formula": "LuPoBr", "space_group": "Pmmn", "property": "Bader charges", "method": {"name": "r²SCAN+rVV10, with Bader's analysis of the density", "program": "our DFT code", "known_error": "In our tests on over 100 crystals, our DFT code's and VASP's mean charges of an element differed by 0.01 e in the median, and by about 0.3 e at most, in perchlorates, where our DFT code's match a calculation with all the electrons."}, "notes": ["A Bader charge is not an oxidation state: in a salt it's usually smaller, and in an alloy it also counts how the atoms share the space.", "Our own script averages the atoms' charges, and gives any maximum of the density on a bond between two like atoms of a non-metal or metalloid to those atoms.", "The values leave out spin–orbit coupling.", "The remaining notes are on the crystal's structure and ground state.", "Nearly all the compounds of Po from which the hull is built are copies of like elements' compounds, so a missing competing phase is likelier than usual.", "The ground state's two gaps alone don't show whether spin–orbit coupling has inverted the bands.", "Without spin–orbit coupling, the gap in r²SCAN+rVV10 of a compound of Pb, Bi or Po can be far wider than the real one, as it is in PbTe and Bi₂Te₃.", "With spin–orbit coupling a gap in r²SCAN+rVV10 is usually too narrow, unless the bands are inverted, so it needn't be nearer the real one than the gap without."], "values": {"mean_charges_e": {"Lu": 1.84, "Po": -1.13, "Br": -0.72}, "mean_basin_volumes_Å3": {"Lu": 15.7, "Po": 46.4, "Br": 40.3}}, "structure": {"origin_choice": 2, "cell": {"a": 4.143, "b": 6.126, "c": 8.111}, "sites": [["Lu", "2a", 0.25, 0.25, 0.141], ["Po", "2b", 0.25, 0.75, 0.1429], ["Br", "2b", 0.25, 0.75, 0.6335]], "relaxed_in": "r²SCAN+rVV10", "starting_structure": "a guess, made by putting other elements into another crystal's structure, with its cell estimated from like compounds, by learned potentials and a fit to DFT's volumes"}, "ground_state": {"method": "r²SCAN+rVV10", "program": "our DFT code", "energy_above_hull_meV_per_atom": 34, "magnetic_order": "none"}, "run_times": {"this_property": ["Our DFT code, r²SCAN+rVV10 single point with Bader charges (6 atoms, 200 k-points): 42 s on 4 vCPUs (Intel Xeon)."]}}